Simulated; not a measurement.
{"formula": "GdNiGe3", "space_group": "Cmmm", "property": "electric field gradients and quadrupole couplings", "method": {"name": "r²SCAN", "program": "our DFT code", "known_error": "In our tests on 74 crystals, none a known magnet or with a U, 83 quadrupole couplings lay typically 10% from the measured ones, but small ones can be far off, and in four salts with nearly degenerate d orbitals Fe's Mössbauer splittings were mostly 1.6 to 3 times too large."}, "notes": ["The gradients are for atoms at rest. Vzz is the tensor's principal value of largest size. A coupling is the size of eQVzz/h, for the isotope's tabulated quadrupole moment Q (Stone, IAEA, INDC(NDS)-0833, 2021). A site's number counts its element's sites in the structure's order.", "Spin–orbit coupling is left out, which can move the gradients at and beside Gd. In our tests it moved some heavy elements' by next to nothing, and Bi's in Bi₂Se₃ by over half.", "The gradient at Ni is less sure than the known error says. In our repeats of gradients over 0.3 × 10²¹ V/m² that passed our other checks, our DFT code's and VASP's sizes differed by over a quarter at 17 of 48 sites of Ni and 12 of 44 of Ir, against 4% of all others.", "The gradient at Gd is less sure than the known error says: in our tests on three metals, Gd's was 0.4 to 1.6 times the measured one.", "The gradients are those of the magnetic state, whose order, uneven filling of the orbitals or slight distortion can give a site a gradient or an asymmetry that the structure's symmetry forbids. Where it makes a site's atoms differ, the largest is given. An NQR line leaves out the hyperfine field of that order, which would split it.", "The remaining notes are on the crystal's structure and ground state.", "r²SCAN can choose the wrong magnetic order in a metal."], "caution": "Some of these results are doubtful; see the notes after them.", "structure": {"cell": {"a": 4.088, "b": 21.544, "c": 4.104}, "sites": [["Gd", "4i", 0, 0.1685, 0], ["Ni", "4j", 0, 0.3904, 0.5], ["Ge", "4i", 0, 0.4429, 0], ["Ge", "4j", 0, 0.0572, 0.5], ["Ge", "4j", 0, 0.2838, 0.5]], "relaxed_in": "r²SCAN", "starting_structure": "a calculated one from the Materials Project"}, "values": {"sites": {"Gd": {"Vzz_1e21_V_per_m2": -2.71, "asymmetry": 0.65, "Vzz_axis": "along a", "isotope": "155Gd", "quadrupole_coupling_size_MHz": 83.3, "highest_NQR_line_MHz": 44.5}, "Ni": {"Vzz_1e21_V_per_m2": -3.69, "asymmetry": 0.03, "isotope": "61Ni", "quadrupole_coupling_size_MHz": 14.4, "highest_NQR_line_MHz": 7.22}, "Ge1": {"Vzz_1e21_V_per_m2": 10.8, "asymmetry": 0.38, "isotope": "73Ge", "quadrupole_coupling_size_MHz": 51.2, "highest_NQR_line_MHz": 8.44}, "Ge2": {"Vzz_1e21_V_per_m2": 11.9, "asymmetry": 0.24, "isotope": "73Ge", "quadrupole_coupling_size_MHz": 56.3, "highest_NQR_line_MHz": 9.35}, "Ge3": {"Vzz_1e21_V_per_m2": 8.53, "asymmetry": 0.01, "isotope": "73Ge", "quadrupole_coupling_size_MHz": 40.4, "highest_NQR_line_MHz": 6.74}}}, "ground_state": {"method": "r²SCAN", "program": "our DFT code", "energy_above_hull_meV_per_atom": 0, "magnetic_order": "antiferromagnetic"}, "notes_on_the_results": {"notes": ["At Ni, Ge1, Ge2 and Ge3, a coarser mesh of k-points may change the gradient by up to a quarter, or by 0.04 × 10²¹ V/m² where it is small."]}, "run_times": {"this_property": ["Our DFT code, r²SCAN single point with electric field gradients, 2 runs (10 atoms, spin-polarised): 2.4 min (1,404 k-points) and 4.4 min (2,340 k-points) on 16 vCPUs (AMD EPYC)."]}}